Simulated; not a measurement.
{"formula": "Ca2SnO4", "space_group": "Pbam", "property": "point defect", "of": {"defect": "interstitial H"}, "method": {"name": "HSE06 supercell at one k-point, with the atoms relaxed from where r²SCAN left them after a search in PBEsol, and corrected for its size, with r²SCAN's changes of energy in a larger supercell of 224 atoms", "program": "VASP 6.6.1, with our DFT code for the band gap and the permittivities, and pydefect 0.10.1 for the correction", "known_error": "Hydrogen's levels were 0.09 eV from measured ones on average in eight semiconductors, though in wide gaps it came out deep where a shallow state is also seen; those tests had no larger supercell and no relaxation in the hybrid."}, "notes": ["Charges from +1 to −1 were calculated, in a supercell of 84 atoms whose images lie 11.3 Å apart. There, at one mean-value k-point, away from Γ, VASP relaxed 21 defect structures with PBEsol, and then, with r²SCAN, the best at each charge that the defect held. A relaxation stops, often at its first step in the second functional, once it is predicted to gain under 4 meV more in the first or 8 meV in the second, and that gain is counted. One that runs out of steps may have up to 50 meV left. The size correction (after Kumagai and Oba) uses a static permittivity of 10.6 to 12.8 by axis.", "Only its likeliest places were calculated, so a lower one may have been missed. Only the nearest neighbours are listed, so longer bonds may be left out.", "The remaining notes are on the crystal's structure and ground state.", "The gap in r²SCAN is typically 20 to 30% too narrow, by our tests."], "caution": "Some of these results are doubtful; see the notes after them.", "structure": {"cell": {"a": 5.743, "b": 9.717, "c": 3.266}, "sites": [["Ca", "4g", 0.0702, 0.3184, 0], ["Sn", "2b", 0, 0, 0.5], ["O", "4g", 0.2274, 0.0483, 0], ["O", "4h", 0.1357, 0.8073, 0.5]], "relaxed_in": "r²SCAN", "starting_structure": "a measured one from the Crystallography Open Database"}, "values": {"host_band_gap_eV": 4.54, "stable_charges": [1, -1], "transition_levels": [{"charges": "+1/-1", "above_valence_band_eV": 3.75, "below_conduction_band_eV": 0.78}]}, "ground_state": {"method": "r²SCAN", "program": "our DFT code", "energy_above_hull_meV_per_atom": 0, "magnetic_order": "none"}, "notes_on_the_results": {"notes": ["VASP then relaxed the perfect cell and four of the defect's structures in HSE06, on the same lattice. The perfect cell's atoms moved by up to 0.01 Å, which gained 0.03 eV, and the defect's structures were given the same moves beforehand. The valence-band top is the perfect cell's highest level, moved by r²SCAN's step from its k-point to the true top. The gap of 4.54 eV is HSE06's by our DFT code on r²SCAN's structure, plus the 0.04 eV by which relaxing widened it at the cell's k-point. These values leave out spin–orbit coupling, which hardly changes the ground state's gap.", "With r²SCAN, VASP also relaxed the states that are stable or nearly so in a larger supercell, of 224 atoms whose images lie 15.0 Å apart, and corrected them likewise. That changed their energies by 0.00 eV at +1, +0.03 eV at 0 and 0.00 eV at −1. HSE06 wasn't run in that cell, and its energies at those charges are given the same changes.", "As the Fermi level rises through the gap, the defect's charge goes from +1 to −1. (+1/−1) lies 3.75 eV above the valence-band top and 0.78 eV below the conduction-band bottom. It takes more than one electron at once (negative U), and there the charge 0 lies 0.74 eV higher by a hydrogen-like estimate.", "Counting from the valence-band top, the study from r²SCAN's energies, in HSE06's gap of 4.50 eV on r²SCAN's structure, has (+1/−1) at 3.61 eV.", "At a charge of +1, it has 1 O at 0.99 Å. At a charge of −1, it has 4 Ca at 2.30 Å and 4 O at 2.46 Å.", "The defect's own relaxation in HSE06 gained 0.01 eV at +1, 0.01 eV at 0 and 0.01 eV at −1.", "From H₂ gas at 1000 K and 1 bar, whatever else that would form, H⁺ costs −1.85 eV with the Fermi level at the valence-band top.", "HSE06 often makes so wide a gap too narrow, by a few tenths of an eV or, in the widest, by over 2 eV, so levels may lie further from one edge or both than is given, and one just inside the true gap may be missed."]}, "run_times": {"this_property": ["Our DFT code, r²SCAN single point (14 atoms, 60 k-points): 6 s on 4 vCPUs (Intel Xeon 6975P-C).", "Our DFT code, HSE06 single point with band energies (14 atoms, 30 k-points, bands at 7 k-points): 50 s on 16 vCPUs (AMD EPYC).", "Our DFT code, r²SCAN single point with band energies (14 atoms, 135 k-points, bands at 4 k-points): 12 s on 4 vCPUs (AMD EPYC).", "Our DFT code, r²SCAN DFPT Γ-point phonons, permittivity and Born charges with their ground state (14 atoms, 60 k-points, further k-points of its own for the field's response): 73 s on 4 vCPUs (Intel Xeon).", "pydefect, finite-size charge corrections, 28 runs: 2 to 4 s each on 4 vCPUs, summing to 62 s.", "Its runs, timed or not, include those on the perfect crystal, and the semilocal search for the defect's structures."]}}